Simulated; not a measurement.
{"formula": "CsK2ScI6", "space_group": "R3", "property": "orbital make-up of the electronic states", "method": {"name": "r²SCAN+rVV10, with Löwdin's projections of the states", "program": "our DFT code", "known_error": "In our tests on 61 crystals, our DFT code and VASP agreed within 0.05 eV on a centre and 1 point on a share nine times in ten, but another choice of orbitals often changes a share by 10 to 60% of itself, and typically moves a centre by 0.1 eV, or by 0.3 for an early metal's d and 0.7 for a metal's p."}, "notes": ["Our DFT code projects the states on free atoms' orbitals, made orthogonal by Löwdin's method, and our own script averages over energy, so counts and shares are approximate.", "A shell's centre is the mean energy of the middle 80% of its filled states, over all its element's atoms, and its marks are the means around their 10% and 90% points. Its count includes its share of the bonds, so a formally empty shell has one too.", "Energies are from the valence-band top, and states are counted down to −17 eV. A shell may have gaps between its marks, so its centre is a mean and needn't be a level. Weight in a distant band can pull a mark far out, and the centre too.", "The shares of the highest filled and the lowest empty state are means over any states that are degenerate with them. Those within 0.3 eV can differ, since a flatter band nearby can outweigh that state.", "The rest of the states lies in shells that aren't named, such as most elements' outer s, or in no orbital, as between the atoms. Most metals' empty p shells aren't projected on, so their neighbours' counts and shares take in part of that weight.", "The empty d shell of Cs isn't projected on, so the other atoms' shares take in part of that weight.", "The d shell of Sc is wide enough to take in part of the neighbours' states, so its weight in the filled states can be too high.", "These states are calculated without spin–orbit coupling, which would split Cs 5p and I 5p.", "The remaining notes are on the crystal's structure and ground state.", "The gap of a halide in r²SCAN+rVV10 is typically 25 to 35% too narrow, by our tests.", "With spin–orbit coupling a gap in r²SCAN+rVV10 is usually too narrow, so it needn't be nearer the real one than the gap without."], "values": {"filled_shells": {"Cs 5p": {"electrons_per_atom": 6.0, "centre_eV": -7.22, "lower_mark_eV": -7.2, "upper_mark_eV": -7.2}, "K 3p": {"electrons_per_atom": 6.0, "centre_eV": -12.62, "lower_mark_eV": -12.7, "upper_mark_eV": -12.5}, "Sc 3d": {"electrons_per_atom": 1.6, "centre_eV": null, "lower_mark_eV": null, "upper_mark_eV": -1.2}, "I 5p": {"electrons_per_atom": 5.6, "centre_eV": -0.95, "lower_mark_eV": -1.9, "upper_mark_eV": -0.1}}, "shares_within_0.3_eV_of_the_valence_band_top_percent": {"I 5p": 98, "the rest": 1}, "shares_within_0.3_eV_of_the_conduction_band_bottom_percent": {"Sc 3d": 88, "I 5p": 8, "the rest": 4}, "shares_of_the_highest_filled_state_percent": {"I 5p": 99, "the rest": 1}, "shares_of_the_lowest_empty_state_percent": {"Sc 3d": 88, "I 5p": 7, "the rest": 6}}, "structure": {"cell": {"a": 8.601, "c": 22.151}, "sites": [["Cs", "3a", 0, 0, 0], ["K", "3a", 0, 0, 0.1941], ["K", "3a", 0, 0, 0.7167], ["Sc", "3a", 0, 0, 0.5159], ["I", "9b", 0.0636, 0.3798, 0.1082], ["I", "9b", 0.075, 0.6872, 0.2618]], "relaxed_in": "r²SCAN+rVV10", "starting_structure": "a calculated one from the Alexandria database"}, "ground_state": {"method": "r²SCAN+rVV10", "program": "our DFT code", "energy_above_hull_meV_per_atom": 74, "magnetic_order": "none"}, "notes_on_the_results": {"notes": ["Part of Sc 3d lies far down, among the s bands, which pull its lower mark down to −5.9 eV, and can pull its centre too, which comes out at −1.45 eV, so neither is given as a value.", "The highest energy at which Cs 5p holds most of the states is −7.20 eV, and the next band begins 4.50 eV above that. The highest energy at which K 3p holds most of the states is −12.50 eV, and the next band begins 1.00 eV above that."]}, "run_times": {"this_property": ["Our DFT code, r²SCAN+rVV10 single point with density of states (10 atoms, 4×4×4 k-mesh, 8×8×8 k-mesh for the density of states): 53 s on 16 vCPUs (Intel Xeon)."]}}